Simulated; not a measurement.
{"material": "amorphous Ti₀.₈Si₀.₂O₂ on SiGe", "family": "amorphous insulators on silicon, germanium and other cubic channels", "design": {"channel": "SiGe", "host": "Ti", "guest": "Si", "share": 0.2, "nitrogen": 0}, "what": "one periodic stack of amorphous Ti₀.₈Si₀.₂O₂ and SiGe(001), with two interfaces", "formula": "Ti32Ge44O96Si52", "method": "A stack is periodic, with two abrupt interfaces on SiGe(001), and has no native oxide, interlayer, hydrogen or fixed charge. The insulator has just enough extra anions to take the electrons of the faces' cut bonds. The channel is an unstrained, ordered cell of eight atoms, and not a random alloy. The insulator was melted and quenched between the faces by the learned potential PET-MAD, with every mass set to 25 u, under restraints that keep the channel whole, its back bonds free of anions, the anions apart and the film unpolarised. Then r²SCAN relaxed it for up to about eight steps at one k-point, with the channel's inner planes held, and lined up the two sides by the potentials at their atoms. The insulator's edges are medians over 6 cells of the glass alone, which PET-MAD quenched and r²SCAN relaxed. They are from PBE0 with 1/ε∞ of exact exchange, in one snapshot of PET-MAD's zero-point and 300 K vibrations. The channel's edges are HSE06's at r²SCAN's lattice, with the valence edge raised as spin–orbit coupling raises r²SCAN's. The code is our DFT code, but for the channel's lattice and spin–orbit shift and the glass's ε∞, which are VASP's.", "check_against_measurements": {"summary": "This method failed its check, against internal photoemission from one group on 12 channels and photoemission from seven groups on silicon. Between channels, a change in the insulator's conduction edge over the channel's valence edge was 0.68 eV off (root mean square), where 0.5 was allowed and predicting no change gives 0.70. A change of insulator was 0.69 eV off for electrons, against 0.64, and 0.87 for holes, against 0.92. Without silica, both were about twice as far off as predicting no change. Against internal photoemission, the conduction edges of insulators other than silica lay 0.5 eV too low on silicon, on average, and 0.5 eV too high on germanium. Barriers for holes were 0.7 eV too high on average, and Al₂O₃'s and HfO₂'s on silicon 0.9 to 2.3 eV too high. Nine of the alloy channels weren't compared, SiGe among them. The channel's gap, which the barrier for electrons subtracts, is unchecked, as are the density, the permittivity and the bonds.", "properties": {}}, "caveats": ["The potential feels no long-range field, and it sets where the ions near the interface end up, and so the interface's dipole. Melting eight pairs again in r²SCAN moved their mean barriers by up to 0.7 eV, and the standard errors leave that out.", "A stack has a gap if r²SCAN gives it over 0.3 eV at its one k-point. The others are averaged in, and the mean is unsound if they are the majority.", "By our own rule, a cell is partly crystallised if its cations' strongest Bragg peak is over half a perfect crystal's. Glassy ones have 0.15 to 0.4 of it, and some lie between.", "The hybrid's gaps of these glasses can miss those of real films by about 2 eV either way. Silica's is 9.9 eV against a measured 8.9 (Afanas'ev and Stesmans, 2000)."], "this_stack": {"electron_barrier_ev": 0.513, "hole_barrier_ev": 3.864, "r2scan_gap_at_one_k_point_ev": 0.528}, "mean_of_all_stacks": {"electron_barrier_ev": 0.762, "hole_barrier_ev": 3.614, "percent_with_a_gap": 100.0}, "partly_crystallised": false, "strongest_bragg_peak_of_the_cations": 0.368, "mean_atom_of_the_channel_faces": {"bonds_to_insulator_anions": 2.062, "bonds_to_insulator_cations": 0.0, "bonds_along_the_face": 0.0, "share_with_under_four_bonds": 0.0}, "largest_force_left_ev_angstrom": 0.14, "quench_ps": 13.8, "structure_from_learned_potential": {"lattice_angstrom": [[11.106, 0.0, 0.0], [0.0, 11.106, 0.0], [0.0, 0.0, 31.919]], "sites_fractional": [["Si", 0.971, 0.9756, 0.4413], ["Ge", 0.2545, 0.2742, 0.4324], ["Si", 0.9729, 0.4677, 0.4348], ["Ge", 0.2759, 0.7659, 0.4331], ["Si", 0.477, 0.978, 0.4372], ["Ge", 0.764, 0.2561, 0.4338], ["Si", 0.4668, 0.4765, 0.4331], ["Ge", 0.7644, 0.7598, 0.4379], ["Si", 0.1132, 0.3763, 0.3884], ["Ge", 0.3747, 0.1219, 0.3939], ["Si", 0.1155, 0.8756, 0.396], ["Ge", 0.3794, 0.6221, 0.3881], ["Si", 0.6137, 0.3696, 0.3934], ["Ge", 0.8801, 0.1136, 0.3918], ["Si", 0.6186, 0.873, 0.3942], ["Ge", 0.8775, 0.6196, 0.3934], ["Si", 0.9992, 0.2433, 0.3476], ["Ge", 0.2415, 0.9995, 0.3503], ["Si", 0.0026, 0.7471, 0.3501], ["Ge", 0.2425, 0.5015, 0.347], ["Si", 0.4995, 0.2443, 0.3489], ["Ge", 0.7425, 0.9979, 0.3491], ["Si", 0.5055, 0.749, 0.3479], ["Ge", 0.7419, 0.4987, 0.35], ["Si", 0.1223, 0.125, 0.3045], ["Ge", 0.3778, 0.375, 0.3045], ["Si", 0.1223, 0.625, 0.3045], ["Ge", 0.3778, 0.875, 0.3045], ["Si", 0.6223, 0.125, 0.3045], ["Ge", 0.8778, 0.375, 0.3045], ["Si", 0.6223, 0.625, 0.3045], ["Ge", 0.8778, 0.875, 0.3045], ["Si", 0.0027, 0.0, 0.261], ["Ge", 0.2472, 0.25, 0.261], ["Si", 0.0027, 0.5, 0.261], ["Ge", 0.2472, 0.75, 0.261], ["Si", 0.5027, 0.0, 0.261], ["Ge", 0.7472, 0.25, 0.261], ["Si", 0.5027, 0.5, 0.261], ["Ge", 0.7472, 0.75, 0.261], ["Si", 0.1223, 0.375, 0.2175], ["Ge", 0.3778, 0.125, 0.2175], ["Si", 0.1223, 0.875, 0.2175], ["Ge", 0.3778, 0.625, 0.2175], ["Si", 0.6223, 0.375, 0.2175], ["Ge", 0.8778, 0.125, 0.2175], ["Si", 0.6223, 0.875, 0.2175], ["Ge", 0.8778, 0.625, 0.2175], ["Si", 0.0027, 0.25, 0.174], ["Ge", 0.2472, 0.0, 0.174], ["Si", 0.0027, 0.75, 0.174], ["Ge", 0.2472, 0.5, 0.174], ["Si", 0.5027, 0.25, 0.174], ["Ge", 0.7472, 0.0, 0.174], ["Si", 0.5027, 0.75, 0.174], ["Ge", 0.7472, 0.5, 0.174], ["Si", 0.1223, 0.125, 0.1305], ["Ge", 0.3778, 0.375, 0.1305], ["Si", 0.1223, 0.625, 0.1305], ["Ge", 0.3778, 0.875, 0.1305], ["Si", 0.6223, 0.125, 0.1305], ["Ge", 0.8778, 0.375, 0.1305], ["Si", 0.6223, 0.625, 0.1305], ["Ge", 0.8778, 0.875, 0.1305], ["Si", 0.0078, 0.9975, 0.0857], ["Ge", 0.2476, 0.2473, 0.0865], ["Si", 0.9975, 0.5075, 0.0888], ["Ge", 0.2521, 0.7435, 0.0886], ["Si", 0.5063, 0.9958, 0.0884], ["Ge", 0.7536, 0.2441, 0.085], ["Si", 0.5071, 0.4959, 0.0869], ["Ge", 0.7484, 0.7508, 0.0854], ["Si", 0.1176, 0.3826, 0.0486], ["Ge", 0.3767, 0.111, 0.0461], ["Si", 0.1152, 0.8528, 0.0469], ["Ge", 0.3887, 0.6244, 0.0446], ["Si", 0.6204, 0.3681, 0.0431], ["Ge", 0.8913, 0.1237, 0.0384], ["Si", 0.624, 0.8763, 0.0422], ["Ge", 0.8849, 0.6345, 0.0415], ["Si", 0.9906, 0.2873, 0.0004], ["Ge", 0.2688, 0.9534, 0.0065], ["Si", 0.0136, 0.7105, 0.9849], ["Ge", 0.23, 0.5221, 0.0061], ["Si", 0.515, 0.2174, 0.0051], ["Ge", 0.7333, 0.0182, 0.9963], ["Si", 0.4894, 0.7643, 0.0003], ["Ge", 0.7669, 0.4818, 0.0016], ["O", 0.2073, 0.9969, 0.9569], ["O", 0.0711, 0.2797, 0.9576], ["O", 0.8006, 0.021, 0.615], ["O", 0.5517, 0.0885, 0.8157], ["O", 0.0512, 0.8706, 0.5969], ["O", 0.6512, 0.3563, 0.8286], ["O", 0.7529, 0.7121, 0.7217], ["Ti", 0.9774, 0.0133, 0.605], ["O", 0.5123, 0.7704, 0.6533], ["O", 0.0777, 0.0664, 0.6475], ["O", 0.9623, 0.6483, 0.8651], ["Ti", 0.5098, 0.9475, 0.793], ["Si", 0.5982, 0.6221, 0.5071], ["O", 0.0972, 0.6671, 0.5516], ["O", 0.478, 0.5881, 0.608], ["O", 0.5164, 0.9137, 0.5907], ["Si", 0.8268, 0.2381, 0.739], ["O", 0.042, 0.5235, 0.4747], ["O", 0.558, 0.6912, 0.9634], ["Ti", 0.2042, 0.0194, 0.7787], ["O", 0.2307, 0.4649, 0.542], ["Ti", 0.6616, 0.5962, 0.7444], ["Ti", 0.9796, 0.4812, 0.7392], ["O", 0.8929, 0.7123, 0.6397], ["O", 0.5576, 0.2171, 0.9013], ["O", 0.4046, 0.1157, 0.6258], ["Ti", 0.4688, 0.7427, 0.5862], ["O", 0.5233, 0.5547, 0.4704], ["Si", 0.5085, 0.6914, 0.8299], ["Ti", 0.8556, 0.0147, 0.8976], ["O", 0.1188, 0.8915, 0.8038], ["O", 0.5732, 0.9866, 0.6718], ["O", 0.5337, 0.6922, 0.7239], ["O", 0.6125, 0.4902, 0.702], ["O", 0.8202, 0.1542, 0.8702], ["O", 0.8624, 0.5835, 0.5698], ["Ti", 0.5931, 0.5878, 0.9198], ["Ti", 0.8797, 0.5498, 0.9058], ["Si", 0.1426, 0.9733, 0.6799], ["Ti", 0.7313, 0.4948, 0.8278], ["Ti", 0.4032, 0.2725, 0.6437], ["O", 0.3118, 0.7776, 0.5882], ["O", 0.1727, 0.2196, 0.5583], ["O", 0.0118, 0.463, 0.7956], ["O", 0.7297, 0.7911, 0.5851], ["Si", 0.7981, 0.6731, 0.6032], ["O", 0.2768, 0.9298, 0.6634], ["Ti", 0.4277, 0.3131, 0.9154], ["Ti", 0.5587, 0.2284, 0.8453], ["O", 0.0622, 0.4606, 0.901], ["Ti", 0.23, 0.2823, 0.8425], ["O", 0.7632, 0.979, 0.9428], ["O", 0.1456, 0.6507, 0.9886], ["O", 0.6291, 0.5158, 0.5407], ["O", 0.6727, 0.2071, 0.6617], ["O", 0.5132, 0.717, 0.5322], ["Ti", 0.9079, 0.2639, 0.8398], ["Ti", 0.8989, 0.4184, 0.5685], ["Si", 0.0934, 0.9359, 0.9346], ["O", 0.042, 0.8674, 0.6898], ["O", 0.4232, 0.2639, 0.9692], ["O", 0.7898, 0.5156, 0.775], ["O", 0.6213, 0.1318, 0.9876], ["O", 0.5011, 0.6539, 0.878], ["O", 0.2479, 0.6834, 0.4792], ["Ti", 0.1602, 0.5795, 0.51], ["O", 0.6834, 0.2732, 0.7422], ["Ti", 0.6809, 0.9554, 0.5735], ["O", 0.3598, 0.5548, 0.6843], ["O", 0.6008, 0.603, 0.8037], ["O", 0.0635, 0.247, 0.8501], ["Ti", 0.0342, 0.8038, 0.8509], ["O", 0.2208, 0.4391, 0.8327], ["Ti", 0.6008, 0.3166, 0.6955], ["O", 0.2463, 0.2905, 0.903], ["O", 0.2712, 0.3503, 0.6292], ["Ti", 0.1749, 0.3617, 0.5827], ["Ti", 0.5032, 0.6015, 0.6675], ["Ti", 0.0797, 0.5247, 0.8409], ["O", 0.7593, 0.3642, 0.5914], ["O", 0.6972, 0.5871, 0.6277], ["O", 0.9002, 0.8931, 0.8601], ["O", 0.2227, 0.7096, 0.7365], ["O", 0.5376, 0.0481, 0.4763], ["O", 0.722, 0.9547, 0.518], ["Ti", 0.0581, 0.1907, 0.5164], ["Ti", 0.7377, 0.059, 0.669], ["O", 0.8789, 0.2201, 0.7863], ["O", 0.7773, 0.8915, 0.6852], ["O", 0.4069, 0.288, 0.8496], ["O", 0.9602, 0.3211, 0.5265], ["O", 0.4458, 0.2671, 0.699], ["O", 0.7303, 0.5965, 0.8777], ["Ti", 0.2018, 0.5934, 0.6944], ["O", 0.9722, 0.6365, 0.7199], ["O", 0.0253, 0.4044, 0.6027], ["O", 0.9832, 0.0901, 0.5589], ["O", 0.0169, 0.8468, 0.9653], ["O", 0.8772, 0.8683, 0.4532], ["O", 0.8775, 0.3709, 0.9873], ["O", 0.5947, 0.9197, 0.7476], ["O", 0.1297, 0.4622, 0.7167], ["O", 0.1397, 0.6742, 0.8224], ["O", 0.5011, 0.4549, 0.9223], ["Ti", 0.9086, 0.7686, 0.6915], ["O", 0.8968, 0.3521, 0.7181], ["O", 0.8674, 0.3741, 0.4481], ["O", 0.3861, 0.8575, 0.985], ["O", 0.3412, 0.9209, 0.7814], ["O", 0.3795, 0.8784, 0.4524], ["O", 0.2409, 0.157, 0.8034], ["O", 0.1275, 0.854, 0.8933], ["O", 0.6184, 0.1093, 0.5554], ["Si", 0.6516, 0.0831, 0.5067], ["O", 0.8373, 0.1158, 0.7112], ["Ti", 0.1508, 0.7429, 0.5974], ["Ti", 0.4316, 0.9648, 0.6399], ["Si", 0.1492, 0.3738, 0.9295], ["O", 0.1682, 0.2423, 0.4763], ["O", 0.7388, 0.5162, 0.9469], ["O", 0.3795, 0.6854, 0.8069], ["Ti", 0.6224, 0.8296, 0.7005], ["O", 0.7115, 0.6894, 0.4849], ["O", 0.1501, 0.6483, 0.6445], ["O", 0.2468, 0.4509, 0.9563], ["O", 0.0016, 0.0414, 0.92], ["O", 0.017, 0.0576, 0.4785], ["O", 0.9404, 0.636, 0.9485], ["O", 0.1658, 0.0405, 0.7252], ["O", 0.5538, 0.8305, 0.8285], ["Ti", 0.2466, 0.7589, 0.7875], ["O", 0.7253, 0.189, 0.4831], ["Ti", 0.6314, 0.4651, 0.595], ["O", 0.5324, 0.3737, 0.6324], ["O", 0.3629, 0.3863, 0.4501], ["O", 0.8642, 0.4205, 0.8599]]}, "structure_after_r2scan": {"lattice_angstrom": [[11.106, 0.0, 0.0], [0.0, 11.106, 0.0], [0.0, 0.0, 31.919]], "sites_fractional": [["Si", 0.9756, 0.9772, 0.4406], ["Ge", 0.2599, 0.2766, 0.4284], ["Si", 0.9756, 0.4781, 0.4353], ["Ge", 0.2814, 0.7699, 0.4301], ["Si", 0.4794, 0.9817, 0.4346], ["Ge", 0.7713, 0.2665, 0.4319], ["Si", 0.4697, 0.4774, 0.4305], ["Ge", 0.7643, 0.7669, 0.4355], ["Si", 0.1151, 0.3826, 0.389], ["Ge", 0.3773, 0.1241, 0.3919], ["Si", 0.1183, 0.8765, 0.396], ["Ge", 0.3831, 0.6252, 0.3865], ["Si", 0.6181, 0.3722, 0.3923], ["Ge", 0.8857, 0.1198, 0.3922], ["Si", 0.6209, 0.8772, 0.3928], ["Ge", 0.8773, 0.6243, 0.3928], ["Si", 0.0032, 0.248, 0.3473], ["Ge", 0.2429, 0.9994, 0.3494], ["Si", 0.0042, 0.7494, 0.3495], ["Ge", 0.2443, 0.5032, 0.3463], ["Si", 0.5024, 0.2468, 0.3478], ["Ge", 0.747, 0.0022, 0.3487], ["Si", 0.5085, 0.752, 0.3465], ["Ge", 0.7446, 0.5006, 0.3489], ["Si", 0.1223, 0.125, 0.3045], ["Ge", 0.3778, 0.375, 0.3045], ["Si", 0.1223, 0.625, 0.3045], ["Ge", 0.3778, 0.875, 0.3045], ["Si", 0.6223, 0.125, 0.3045], ["Ge", 0.8778, 0.375, 0.3045], ["Si", 0.6223, 0.625, 0.3045], ["Ge", 0.8778, 0.875, 0.3045], ["Si", 0.0027, 0.0, 0.261], ["Ge", 0.2472, 0.25, 0.261], ["Si", 0.0027, 0.5, 0.261], ["Ge", 0.2472, 0.75, 0.261], ["Si", 0.5027, 0.0, 0.261], ["Ge", 0.7472, 0.25, 0.261], ["Si", 0.5027, 0.5, 0.261], ["Ge", 0.7472, 0.75, 0.261], ["Si", 0.1223, 0.375, 0.2175], ["Ge", 0.3778, 0.125, 0.2175], ["Si", 0.1223, 0.875, 0.2175], ["Ge", 0.3778, 0.625, 0.2175], ["Si", 0.6223, 0.375, 0.2175], ["Ge", 0.8778, 0.125, 0.2175], ["Si", 0.6223, 0.875, 0.2175], ["Ge", 0.8778, 0.625, 0.2175], ["Si", 0.0027, 0.25, 0.174], ["Ge", 0.2472, 0.0, 0.174], ["Si", 0.0027, 0.75, 0.174], ["Ge", 0.2472, 0.5, 0.174], ["Si", 0.5027, 0.25, 0.174], ["Ge", 0.7472, 0.0, 0.174], ["Si", 0.5027, 0.75, 0.174], ["Ge", 0.7472, 0.5, 0.174], ["Si", 0.1223, 0.125, 0.1305], ["Ge", 0.3778, 0.375, 0.1305], ["Si", 0.1223, 0.625, 0.1305], ["Ge", 0.3778, 0.875, 0.1305], ["Si", 0.6223, 0.125, 0.1305], ["Ge", 0.8778, 0.375, 0.1305], ["Si", 0.6223, 0.625, 0.1305], ["Ge", 0.8778, 0.875, 0.1305], ["Si", 0.0063, 0.9981, 0.0855], ["Ge", 0.2464, 0.2493, 0.087], ["Si", 0.9955, 0.5088, 0.0887], ["Ge", 0.251, 0.7443, 0.0883], ["Si", 0.503, 0.9986, 0.0879], ["Ge", 0.752, 0.2454, 0.085], ["Si", 0.5044, 0.4975, 0.0867], ["Ge", 0.7467, 0.7519, 0.0857], ["Si", 0.1164, 0.3838, 0.0486], ["Ge", 0.3722, 0.1144, 0.045], ["Si", 0.1141, 0.8535, 0.0459], ["Ge", 0.3855, 0.624, 0.043], ["Si", 0.6166, 0.3678, 0.0429], ["Ge", 0.8881, 0.1242, 0.0378], ["Si", 0.6214, 0.877, 0.0419], ["Ge", 0.8786, 0.6332, 0.0408], ["Si", 0.9858, 0.2897, 0.002], ["Ge", 0.2667, 0.9553, 0.006], ["Si", 0.0148, 0.7248, 0.9904], ["Ge", 0.224, 0.5243, 0.0049], ["Si", 0.5115, 0.2202, 0.0044], ["Ge", 0.7271, 0.0217, 0.9967], ["Si", 0.4862, 0.7672, 0.9999], ["Ge", 0.7622, 0.4802, 0.0023], ["O", 0.2021, 0.0008, 0.9569], ["O", 0.0682, 0.2749, 0.9595], ["O", 0.7982, 0.0242, 0.6138], ["O", 0.5313, 0.1047, 0.8144], ["O", 0.07, 0.9054, 0.592], ["O", 0.6513, 0.3684, 0.8296], ["O", 0.7428, 0.7138, 0.7128], ["Ti", 0.976, 0.0343, 0.6036], ["O", 0.5051, 0.7954, 0.6557], ["O", 0.0679, 0.0918, 0.648], ["O", 0.9557, 0.6555, 0.8671], ["Ti", 0.4978, 0.9605, 0.7921], ["Si", 0.597, 0.628, 0.5039], ["O", 0.1357, 0.6991, 0.5513], ["O", 0.4962, 0.6092, 0.6112], ["O", 0.5303, 0.9293, 0.5871], ["Si", 0.8055, 0.2529, 0.736], ["O", 0.0374, 0.5451, 0.4754], ["O", 0.5553, 0.6966, 0.9619], ["Ti", 0.1956, 0.0257, 0.7794], ["O", 0.2286, 0.4692, 0.5374], ["Ti", 0.6534, 0.604, 0.7399], ["Ti", 0.9666, 0.4933, 0.7304], ["O", 0.8834, 0.7461, 0.6299], ["O", 0.5412, 0.2278, 0.898], ["O", 0.3944, 0.1081, 0.6183], ["Ti", 0.5082, 0.7554, 0.5831], ["O", 0.5261, 0.5532, 0.4687], ["Si", 0.5033, 0.7016, 0.828], ["Ti", 0.8501, 0.0222, 0.8979], ["O", 0.1125, 0.8991, 0.8051], ["O", 0.5692, 0.001, 0.6689], ["O", 0.5243, 0.7082, 0.7249], ["O", 0.5877, 0.5058, 0.6964], ["O", 0.8118, 0.163, 0.8705], ["O", 0.876, 0.6014, 0.5623], ["Ti", 0.5907, 0.5931, 0.9186], ["Ti", 0.8824, 0.5569, 0.9111], ["Si", 0.1294, 0.9931, 0.6792], ["Ti", 0.7285, 0.5084, 0.8256], ["Ti", 0.3981, 0.2693, 0.6317], ["O", 0.3433, 0.8215, 0.5963], ["O", 0.187, 0.2089, 0.5536], ["O", 0.0117, 0.4945, 0.7849], ["O", 0.6945, 0.7746, 0.582], ["Si", 0.7966, 0.6751, 0.5966], ["O", 0.2602, 0.9438, 0.6623], ["Ti", 0.4133, 0.3245, 0.9152], ["Ti", 0.5409, 0.2469, 0.843], ["O", 0.0397, 0.4578, 0.9047], ["Ti", 0.2151, 0.2914, 0.8416], ["O", 0.7605, 0.9833, 0.943], ["O", 0.1402, 0.6495, 0.9852], ["O", 0.633, 0.5294, 0.5395], ["O", 0.6758, 0.2248, 0.6569], ["O", 0.5051, 0.7202, 0.5283], ["Ti", 0.8911, 0.2703, 0.8374], ["Ti", 0.9129, 0.4347, 0.5641], ["Si", 0.0861, 0.9424, 0.9351], ["O", 0.0264, 0.8874, 0.6854], ["O", 0.4216, 0.2701, 0.9679], ["O", 0.7804, 0.5293, 0.7699], ["O", 0.6163, 0.135, 0.9854], ["O", 0.5023, 0.661, 0.8759], ["O", 0.26, 0.6791, 0.4756], ["Ti", 0.1642, 0.5946, 0.5086], ["O", 0.6628, 0.2936, 0.7368], ["Ti", 0.6824, 0.9775, 0.5709], ["O", 0.3315, 0.5852, 0.6817], ["O", 0.5985, 0.6172, 0.8013], ["O", 0.0487, 0.2535, 0.8445], ["Ti", 0.0267, 0.8092, 0.8524], ["O", 0.1964, 0.448, 0.8334], ["Ti", 0.587, 0.3298, 0.6874], ["O", 0.2305, 0.2939, 0.9012], ["O", 0.2691, 0.3518, 0.6185], ["Ti", 0.1629, 0.3603, 0.5734], ["Ti", 0.4781, 0.6273, 0.67], ["Ti", 0.0519, 0.5286, 0.8373], ["O", 0.7728, 0.3647, 0.5809], ["O", 0.7251, 0.5701, 0.6232], ["O", 0.8931, 0.9001, 0.8608], ["O", 0.2007, 0.722, 0.7376], ["O", 0.5417, 0.0549, 0.4733], ["O", 0.7259, 0.9645, 0.516], ["Ti", 0.0714, 0.1883, 0.5133], ["Ti", 0.7243, 0.0706, 0.6667], ["O", 0.8556, 0.2373, 0.7837], ["O", 0.7713, 0.9062, 0.6861], ["O", 0.3934, 0.3123, 0.8471], ["O", 0.007, 0.3425, 0.528], ["O", 0.4351, 0.2751, 0.6878], ["O", 0.7277, 0.5937, 0.8773], ["Ti", 0.1689, 0.6214, 0.6915], ["O", 0.9711, 0.6496, 0.7086], ["O", 0.0281, 0.4239, 0.6022], ["O", 0.9697, 0.121, 0.5598], ["O", 0.0068, 0.8542, 0.9646], ["O", 0.8763, 0.8741, 0.4518], ["O", 0.8767, 0.3751, 0.986], ["O", 0.5863, 0.938, 0.7469], ["O", 0.1133, 0.4735, 0.7063], ["O", 0.127, 0.6806, 0.8231], ["O", 0.4926, 0.463, 0.9211], ["Ti", 0.8967, 0.7855, 0.6838], ["O", 0.8804, 0.3611, 0.7134], ["O", 0.8728, 0.3822, 0.4505], ["O", 0.3827, 0.8594, 0.9839], ["O", 0.3323, 0.928, 0.7802], ["O", 0.3812, 0.884, 0.451], ["O", 0.2364, 0.1617, 0.8042], ["O", 0.122, 0.8605, 0.8937], ["O", 0.6224, 0.1231, 0.5514], ["Si", 0.6562, 0.0915, 0.5026], ["O", 0.8155, 0.1249, 0.7118], ["Ti", 0.1765, 0.7832, 0.5962], ["Ti", 0.4129, 0.955, 0.6339], ["Si", 0.1361, 0.3739, 0.9307], ["O", 0.1719, 0.2365, 0.4717], ["O", 0.7341, 0.5179, 0.9472], ["O", 0.3718, 0.6933, 0.8064], ["Ti", 0.6145, 0.8473, 0.7002], ["O", 0.7083, 0.6993, 0.4829], ["O", 0.1421, 0.6871, 0.6407], ["O", 0.2397, 0.4507, 0.9547], ["O", 0.9972, 0.0496, 0.9192], ["O", 0.0231, 0.0483, 0.481], ["O", 0.9332, 0.6486, 0.9511], ["O", 0.1531, 0.0496, 0.726], ["O", 0.5453, 0.8424, 0.8265], ["Ti", 0.234, 0.7643, 0.7889], ["O", 0.7321, 0.1975, 0.481], ["Ti", 0.6439, 0.4603, 0.5909], ["O", 0.5307, 0.3676, 0.6212], ["O", 0.3672, 0.3863, 0.448], ["O", 0.8778, 0.4387, 0.8484]]}, "definitions": "The barrier for holes is the channel's valence edge less the insulator's, and that for electrons is the insulator's conduction edge less the channel's. By our own rule, the glass's valence edge passes over one filled level for every 20 anions, which in oxides usually puts it 0.2 to 0.7 eV under the highest, and with nitrogen can put it further. Its conduction edge passes over up to as many empty levels that are spread over fewer than ten atoms.", "run_times": ["r²SCAN and HSE06 on the channel's crystal in our DFT code (8 atoms): 40 s on 16 vCPUs (AMD EPYC).", "melt, quench and vibrations of the glass with PET-MAD, 6 runs (105 atoms): 2,420 to 3,205 s each on 4 vCPUs (AMD EPYC).", "r²SCAN relaxation of the glass in our DFT code, 6 runs (105 atoms): 201 to 1,240 s each on 16 vCPUs (AMD EPYC, Intel Xeon).", "levels of the glass in our DFT code, once with HSE06 and twice with dielectric-dependent PBE0, 6 runs (105 atoms): 332 to 901 s each on 16 vCPUs (AMD EPYC, Intel Xeon).", "melt and quench of the insulator on the channel with PET-MAD, 10 runs (224 atoms): 943 to 1,345 s each on 16 vCPUs (AMD EPYC).", "r²SCAN relaxation of the stack in our DFT code, 10 runs (224 atoms): 167 to 336 s each on 16 vCPUs (AMD EPYC)."]}